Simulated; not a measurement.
{"formula": "Ta6VMo5", "space_group": "Immm", "property": "Bader charges", "method": {"name": "r²SCAN, with Bader's analysis of the density", "program": "our DFT code", "known_error": "In our tests on over 100 crystals, our DFT code's and VASP's mean charges of an element differed by 0.01 e in the median, and by about 0.3 e at most, in perchlorates, where our DFT code's match a calculation with all the electrons."}, "notes": ["Sites are numbered by element in the order of the structure's list, and are given only where an element's atoms differ by 0.05 e or more.", "A Bader charge is not an oxidation state: in a salt it's usually smaller, and in an alloy it also counts how the atoms share the space.", "Our own script averages the atoms' charges, and gives any maximum of the density on a bond between two like atoms of a non-metal or metalloid to those atoms.", "Electrons between the atoms, as in an electride, count as an atom's unless the density has a maximum there.", "The values leave out spin–orbit coupling.", "The remaining notes are on the crystal's structure and ground state.", "r²SCAN can give a metal moments that are too large, or that the real one lacks, and can choose the wrong order."], "values": {"mean_charges_e": {"Ta": 0.47, "V": 0.45, "Mo": -0.65}, "charges_of_unlike_sites_e": {"Ta1": 0.42, "Ta2": 0.49, "Mo1": -0.7, "Mo2": -0.7, "Mo3": -0.57}, "mean_basin_volumes_Å3": {"Ta": 16.0, "V": 12.4, "Mo": 18.1}}, "structure": {"cell": {"a": 4.544, "b": 6.425, "c": 13.633}, "sites": [["Ta", "4g", 0, 0.2525, 0], ["Ta", "8l", 0, 0.2489, 0.3326], ["V", "2b", 0, 0.5, 0.5], ["Mo", "2c", 0.5, 0.5, 0], ["Mo", "4i", 0, 0, 0.1634], ["Mo", "4j", 0.5, 0, 0.3327]], "relaxed_in": "r²SCAN", "starting_structure": "a calculated one from the Alexandria database"}, "ground_state": {"method": "r²SCAN", "program": "our DFT code", "energy_above_hull_meV_per_atom": 14, "magnetic_order": "antiferromagnetic"}, "run_times": {"this_property": ["Our DFT code, r²SCAN single point with Bader charges (24 atoms, 288 k-points, spin-polarised): 1.8 min on 16 vCPUs (AMD EPYC)."]}}